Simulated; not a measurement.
{"reaction": "[VO(OH)₃] + H₂O + H⁺ + e⁻ ⇌ [VO(OH)₂(H₂O)₂]", "what": "Reduction of V(V) with only water's ligands, at a net charge of 0, to V(IV), with a proton for each electron", "about": "An equilibrium in water at 25 °C and infinite dilution, of the sort that decides what wet etches, cleans and polishes dissolve and keep in solution. A complex here has one central atom, and is given in its lowest form found, with whatever number of bound waters that has. Ions and ligands are crossed to fill series, so many of these species would really precipitate, polymerise or react further, or form too slowly to be seen, and none of that is considered.", "series": ["Reduction of M(V) with only water's ligands, at a net charge of 0, to M(IV), with a proton for each electron", "Reduction of V(V) with only water's ligands, at a net charge of q, to V(IV), with a proton for each electron"], "method": {"solvent": "There are two models of the water, both inside a continuum. The fuller one gives each solute 12 explicit outer waters, beyond any that are bound to its centre. The other has no outer waters. The continuum has no hydrogen bonds, and hydrates small or highly charged ions too weakly, so without outer waters a reaction that neutralises charge is often too favourable by many powers of ten.", "structures": "The learned potential OrbMol-v2, with a cheap continuum and corrections from DFT, searched the number of bound waters, the donors, the protons' places, the shape and the conformation. The lowest forms were then relaxed in B3LYP-D4 by PySCF, in C-PCM water with SMD's radii, with def2-SVP on H to F, def2-TZVP on heavier atoms (less the main groups' f functions), and diffuse functions on N, chalcogens and halogens. They were ranked by their free energy in ωB97M-V, the main method, less 8 kJ/mol for each bound water, which is our estimate of its gain from outer waters. The lowest was given outer waters, as were any close second and any likely form with one or two more bound waters, which may last only among outer ones. The lowest of those was then taken, by that method and the potential's vibrations, or by DFT's own where those were in doubt. It's used in every method. The model with no outer waters uses the form from which that cluster was begun, which needn't be its own lowest. Except under its clusters, a species is described below as it is with no outer waters.", "outer_waters": "The learned potential searched about 250 arrangements of the outer waters on that form, and B3LYP-D4 relaxed the whole of the likeliest cluster in which the solute keeps its protons and ligands. Its vibrations are from one-sided differences of DFT's forces, less the potential's estimate of their anharmonic error. A solute X has the chemical potential of X(H₂O)₁₂, less that of (H₂O)₁₂ at a twelfth of the liquid's concentration. One minimum so stands for the liquid's many arrangements. Bound waters may come off as it relaxes, which leaves more than 12 outer ones, and those further ones are subtracted at water's own chemical potential. The solute's conformation isn't searched again among the waters, so it may keep an inner hydrogen bond that they would really open. A free ligand, or an ion with only water's ligands, usually has the mean of two or three independent searches. Any CCSD(T) value with outer waters is ωB97M-V's, plus what CCSD(T) changes in the reaction without them, in which each proton is for this counted as H₃O⁺ less H₂O. There is none if a species has another form among the waters.", "free_energies": "All methods share the terms for nuclear motion: a rigid rotor with B3LYP-D4's unscaled harmonic vibrations, from differences of its forces, with Grimme's free-rotor entropy for modes under about 100 cm⁻¹. Small imaginary wavenumbers, which waters' nearly free turns often give, count as real. The terms include the spin's multiplicity and the symmetry number, which for a complex and its clusters is that of its donors on the nearest ideal polyhedron, halved if it's chiral and its ligand isn't. A linear complex has the whole molecule's, if that is larger. Other forms, conformers and orbital degeneracy aren't counted. Solutes are at 1 mol/L, and water is the pure liquid.", "stand_ins": "So it searched again, with a closed-shell element standing in for the centre, for the outer waters of [VO(OH)₃]. DFT relaxed both results with the real element, and the second was taken if it was clearly lower or a new form.", "energies": "Final energies are single points by PySCF, in the def2-TZVPD basis with density fitting, in SMD's continuum of water at 25 °C, with SMD18's radii for Br and I and at least 2 Å for each metal. Elements past Kr have def2's scalar-relativistic core potentials, and there is no other relativity, no spin–orbit coupling and no counterpoise correction. The second continuum is C-PCM, with 1.2 times the van der Waals radii (1.32 Å for H, and at least 2.4 Å for metals) and no surface tensions. The values in a vacuum are on the same structures. There most ions with two or more negative charges don't bind their last electrons, which only the basis holds in. Open shells are unrestricted. Several fillings of the centre's open shell were tried where its levels lie close.", "water": "With outer waters, a water molecule's chemical potential is the step from (H₂O)₁₂ to (H₂O)₁₃, by the means of about 16 searches of each. Without them, it's that of one molecule in the continuum, at 55.34 mol/L.", "electrons": "The electron is at the standard hydrogen electrode, with H₂ gas at 1 bar calculated in the same method.", "properties": "Charges, spins and Wiberg's bond orders are of ωB97M-V's orbitals in SMD, in intrinsic atomic orbitals that are built on the free atoms' Hartree–Fock orbitals. The frontier levels are that calculation's too, where the lowest empty one is often a diffuse state, and the dipole is about the centre of mass.", "tests": "Of 464 species that were searched again with twice the starts, 13 came out over 14 kJ/mol lower with outer waters, which is 2.5 powers of ten in a constant, and 13 as much higher. The largest fall was 25 kJ/mol. Of 925 searches of outer waters on ions that had several, 1 ended over 25 kJ/mol above their middle one, or the lower of two. Such a stray is left out, but wouldn't be noticed in a complex with a ligand, which nearly always has only one. In 189 reactions with no outer waters, ωB97M-V/def2-QZVPPD was 2.9 kJ/mol from the main method on average (4.2% of their free energies' mean size). In 189 reactions with no outer waters, ωB97M-V by Psi4 was 0.9 kJ/mol from the main method on average (1.3% of their free energies' mean size).", "runs": "The runs below include those on rival forms, whose warnings needn't apply to the forms that are used."}, "results": [{"model": "with 12 outer waters", "equation": "[VO(OH)₃] + H₂O + H⁺ + e⁻ ⇌ [VO(OH)₂(H₂O)₂]", "known_error": "Against 76 potentials that were measured, or follow from measured constants, ωB97M-V's values with 12 outer waters were 0.20 V off on average (34% of their mean size), with a mean error of +0.12. The other methods' average misses were: PBE0-D3(BJ) 0.19, r²SCAN-D4 0.31, CCSD(T) 0.08 (on 12). Between like-charged cases that differ only in the ion or the ligand, the 104 changes were off by 35% of their measured mean size, and 96% of the 83 of 0.2 V or more had the right sign. Within one oxidation state, the 46 changes were off by 14% of their measured mean size, and 100% of the 35 of 0.2 V or more had the right sign. The check of ωB97M-V, whose marks were 0.3 V, 50% and 85%, was passed. For the 4 with this case's charges, the mean error was +0.08. For the 47 with only water's ligands, the mean error was +0.14, with a standard deviation of 0.27. Too few have this ion to give an error for those.", "scatter": "Independent searches of one solute's outer waters scatter by about 6 kJ/mol, which here is a standard deviation of about 0.05 in the value.", "standard potential against the hydrogen electrode, in V": {"ωB97M-V": 0.92, "PBE0-D3(BJ)": 0.68, "r²SCAN-D4": 0.14}, "agreement": "The 3 methods agree in sign, and span 0.78, or 85% of ωB97M-V's value. They share the structures and the model of the water, whose errors aren't in that spread."}, {"model": "with no outer waters", "equation": "[VO(OH)₃] + H₂O + H⁺ + e⁻ ⇌ [VO(OH)₂(H₂O)₂]", "known_error": "Against 76 potentials that were measured, or follow from measured constants, ωB97M-V's values with no outer waters were 0.47 V off on average (83% of their mean size), with a mean error of +0.43. The other methods' average misses were: PBE0-D3(BJ) 0.36, r²SCAN-D4 0.27, LC-ωPBE-D3(BJ) 0.44, CCSD(T) 0.29 (on 12). Between like-charged cases that differ only in the ion or the ligand, the 104 changes were off by 29% of their measured mean size, and 99% of the 83 of 0.2 V or more had the right sign. Within one oxidation state, the 46 changes were off by 18% of their measured mean size, and 100% of the 35 of 0.2 V or more had the right sign. The check of ωB97M-V, whose marks were 0.3 V, 50% and 85%, was missed. For the 4 with this case's charges, the mean error was +0.25. For the 47 with only water's ligands, the mean error was +0.43, with a standard deviation of 0.37. Too few have this ion to give an error for those.", "standard potential against the hydrogen electrode, in V": {"ωB97M-V": 0.53, "PBE0-D3(BJ)": 0.32, "r²SCAN-D4": -0.16, "LC-ωPBE-D3(BJ)": 0.48}, "agreement": "The 4 methods differ in sign, and span 0.69, or 130% of ωB97M-V's value. They share the structures and the model of the water, whose errors aren't in that spread.", "in_another_continuum": {"ωB97M-V in C-PCM": 0.4}}], "change_per_unit_of_pH_V": -0.059, "free_energy's_parts_kJ_per_mol, with H₂ as the reductant": {"ωB97M-V energy in a vacuum": -40.3, "ωB97M-V SMD solvation": -69.2, "B3LYP-D4 nuclear motion, with spin and symmetry": 58.1, "total with no outer waters": -51.4, "ωB97M-V change to the model with outer waters": -37.5, "total with 12 outer waters": -88.9}, "species": [{"species": "[VO(OH)₃]", "spin": "singlet", "coordination_number": 4, "shape": "tetrahedral", "bonds_to_the_centre": [{"donor": "O", "B3LYP-D4_lengths_Å": [1.574], "ωB97M-V_bond_orders": [2.01]}, {"donor": "OH", "B3LYP-D4_lengths_Å": [1.775, 1.775, 1.775], "ωB97M-V_bond_orders": [0.94, 0.94, 0.94]}], "ωB97M-V_charges_e": {"V": 1.52, "OH, on average": -0.34, "O": -0.51}, "most_positive_proton": {"on": "O", "ωB97M-V_charge_e": 0.428, "B3LYP-D4_bond_length_Å": 0.973}, "ωB97M-V_levels_eV": {"highest filled": -11.411, "lowest empty": -0.117}, "ωB97M-V_dipole_D": 2.32, "ωB97M-V_SMD_solvation_energy_kJ_per_mol": -60.7, "B3LYP-D4_zero_point_energy_kJ_per_mol": 111.6, "symmetry_number": 3, "searched": {"relaxations by the learned potential": 264, "constitutions ranked by DFT": 13, "forms that DFT began to relax": 6}, "other_forms": [{"form": "[VO(OH)₃(H₂O)]", "spin": "singlet", "shape": "trigonal bipyramidal", "donors": {"OH": 3, "O": 1, "H₂O": 1}, "free_energy_above_it_with_no_outer_waters_kJ_per_mol": {"ωB97M-V": 16.4, "PBE0-D3(BJ)": 20.6, "r²SCAN-D4": 14.8, "LC-ωPBE-D3(BJ)": 21.4}}], "B3LYP-D4_harmonic_wavenumbers_cm⁻¹": "226 229 232 237 247 269 330 330 640 643 688 710 763 767 1072 3753 3755 3763", "B3LYP-D4_atoms_Å": "V 0.000 0.000 0.000; O -1.599 0.479 0.603; O 0.427 0.929 -1.197; O 1.176 0.135 1.323; O -0.073 -1.691 -0.534; H 1.948 0.723 1.248; H -2.083 1.223 0.205; H 0.140 -1.937 -1.451", "its_clusters_with_outer_waters": [{"hydrogen_bonds_given_to_the_outer_waters": 3, "hydrogen_bonds_taken_from_them": 4, "ωB97M-V_charge_on_them_e": 0.18, "B3LYP-D4_bonds_to_the_centre_Å": {"O": [1.592], "OH": [1.748, 1.755, 1.789]}, "ωB97M-V_chemical_potential_less_that_with_no_outer_waters_kJ_per_mol": 8.9}, {"hydrogen_bonds_given_to_the_outer_waters": 3, "hydrogen_bonds_taken_from_them": 4, "ωB97M-V_charge_on_them_e": 0.18, "B3LYP-D4_bonds_to_the_centre_Å": {"O": [1.594], "OH": [1.754, 1.756, 1.773]}, "ωB97M-V_chemical_potential_less_that_with_no_outer_waters_kJ_per_mol": 7.7}], "the_first_cluster's_B3LYP-D4_atoms_Å": "V 0.000 0.000 0.000; O -1.449 0.888 0.409; O 0.684 0.635 -1.290; O 1.165 0.087 1.355; O -0.410 -1.681 -0.295; H 1.993 0.647 1.257; H -1.676 1.781 -0.023; H 0.141 -2.255 -0.946; O -1.991 3.216 -0.624; H -1.191 3.778 -0.439; H -2.058 3.177 -1.591; O 3.398 1.471 0.905; H 3.891 0.767 0.402; H 3.958 1.712 1.659; O 2.196 3.062 -1.020; H 2.717 2.647 -0.296; H 1.647 2.317 -1.332; O -0.410 -3.398 1.927; H -0.565 -2.802 1.163; H -0.078 -2.783 2.621; O 0.480 -1.368 3.645; H 1.295 -1.570 4.130; H 0.765 -0.780 2.910; O 3.050 -1.540 -2.671; H 3.688 -1.986 -3.248; H 3.586 -1.194 -1.913; O 0.221 4.679 -0.058; H 0.321 4.753 0.903; H 0.983 4.116 -0.355; O 1.746 -4.433 0.623; H 1.987 -5.342 0.859; H 0.952 -4.199 1.171; O 4.388 -0.628 -0.460; H 4.022 -1.280 0.193; H 5.363 -0.769 -0.481; O 3.108 -2.139 1.384; H 2.719 -2.999 1.106; H 2.349 -1.526 1.422; O 7.129 -0.960 -0.603; H 7.599 -0.508 0.116; H 7.405 -1.887 -0.526; O 1.062 -3.188 -1.767; H 1.821 -2.633 -2.083; H 1.415 -3.738 -1.032"}, {"species": "[VO(OH)₂(H₂O)₂]", "spin": "doublet", "spins_tried": ["doublet"], "ωB97M-V_⟨S²⟩": 0.762, "coordination_number": 5, "shape": "trigonal bipyramidal", "opposite_each_other": ["H₂O and H₂O"], "bonds_to_the_centre": [{"donor": "O", "B3LYP-D4_lengths_Å": [1.614], "ωB97M-V_bond_orders": [1.87]}, {"donor": "OH", "B3LYP-D4_lengths_Å": [1.878, 1.878], "ωB97M-V_bond_orders": [0.66, 0.66]}, {"donor": "H₂O", "B3LYP-D4_lengths_Å": [2.104, 2.105], "ωB97M-V_bond_orders": [0.3, 0.3]}], "ωB97M-V_charges_e": {"V": 1.44, "OH, on average": -0.56, "H₂O, on average": 0.18, "O": -0.68}, "ωB97M-V_spin_on_the_centre": 1.1, "most_positive_proton": {"on": "O", "ωB97M-V_charge_e": 0.44, "B3LYP-D4_bond_length_Å": 0.972}, "ωB97M-V_levels_eV": {"highest filled": -9.531, "lowest empty": 0.626}, "ωB97M-V_dipole_D": 6.3, "ωB97M-V_SMD_solvation_energy_kJ_per_mol": -160.7, "B3LYP-D4_zero_point_energy_kJ_per_mol": 208.7, "symmetry_number": 2, "searched": {"relaxations by the learned potential": 396, "constitutions ranked by DFT": 20, "forms that DFT began to relax": 13}, "other_forms": [{"form": "[V(OH)₄]", "spin": "doublet", "shape": "tetrahedral", "donors": {"OH": 4}, "free_energy_above_it_with_no_outer_waters_kJ_per_mol": {"ωB97M-V": 20.9, "PBE0-D3(BJ)": 8.8, "r²SCAN-D4": 12.7, "LC-ωPBE-D3(BJ)": 18.0}}], "B3LYP-D4_harmonic_wavenumbers_cm⁻¹": "14 80 130 167 203 229 258 262 285 289 301 333 373 463 479 578 597 637 656 850 880 978 1581 1583 3736 3738 3796 3797 3810 3812", "B3LYP-D4_atoms_Å": "V 0.000 0.000 0.000; O -1.778 0.587 -0.145; O 0.680 -0.969 1.458; O -0.559 -1.909 -0.687; O 1.011 0.354 -1.207; O 0.238 1.799 1.066; H -2.414 -0.027 -0.543; H 1.037 -0.454 2.197; H -0.749 -2.558 0.011; H -1.297 -1.964 -1.317; H -0.561 2.102 1.530; H 0.962 1.849 1.712", "its_clusters_with_outer_waters": [{"hydrogen_bonds_given_to_the_outer_waters": 6, "hydrogen_bonds_taken_from_them": 4, "ωB97M-V_charge_on_them_e": 0.08, "B3LYP-D4_bonds_to_the_centre_Å": {"O": [1.607], "OH": [1.913, 1.917], "H₂O": [2.044, 2.062]}, "ωB97M-V_chemical_potential_less_that_with_no_outer_waters_kJ_per_mol": -19.5}, {"hydrogen_bonds_given_to_the_outer_waters": 6, "hydrogen_bonds_taken_from_them": 5, "ωB97M-V_charge_on_them_e": 0.04, "B3LYP-D4_bonds_to_the_centre_Å": {"O": [1.616], "OH": [1.903, 1.907], "H₂O": [2.059, 2.065]}, "ωB97M-V_chemical_potential_less_that_with_no_outer_waters_kJ_per_mol": -17.7}, {"hydrogen_bonds_given_to_the_outer_waters": 5, "hydrogen_bonds_taken_from_them": 4, "ωB97M-V_charge_on_them_e": 0.06, "B3LYP-D4_bonds_to_the_centre_Å": {"O": [1.603], "OH": [1.927, 1.927], "H₂O": [2.027, 2.056]}, "ωB97M-V_chemical_potential_less_that_with_no_outer_waters_kJ_per_mol": -23.2}], "the_first_cluster's_B3LYP-D4_atoms_Å": "V 0.000 0.000 0.000; O -1.827 0.430 -0.391; O 0.664 -1.183 1.349; O -0.296 -1.730 -1.084; O 1.110 0.697 -0.929; O -0.173 1.486 1.393; H -2.234 -0.109 -1.097; H 1.139 -0.834 2.131; H 0.033 -2.576 -0.692; H -1.188 -1.867 -1.505; H -1.043 1.657 1.834; H 0.528 1.659 2.089; O 1.469 2.053 3.381; H 0.715 2.318 3.959; H 1.712 1.142 3.671; O -3.056 2.792 -0.021; H -2.572 1.945 -0.234; H -2.488 3.499 -0.360; O -5.606 -1.564 0.885; H -6.029 -2.009 1.634; H -4.775 -1.162 1.254; O -2.575 2.062 2.600; H -2.932 1.148 2.497; H -2.845 2.515 1.766; O 0.975 -3.633 0.372; H 0.426 -4.249 0.881; H 0.981 -2.789 0.902; O 1.906 -0.594 3.856; H 1.194 -0.993 4.419; H 2.732 -1.029 4.114; O -0.263 -1.587 5.169; H -0.115 -2.381 5.704; H -0.739 -1.902 4.361; O -0.879 2.683 4.714; H -1.008 3.606 4.978; H -1.522 2.532 3.983; O -1.407 -2.214 2.749; H -1.512 -3.151 2.525; H -0.651 -1.887 2.184; O -3.289 -0.459 1.756; H -2.696 -1.138 2.157; H -2.795 -0.166 0.946; O -4.688 -3.170 -1.104; H -4.333 -3.978 -0.703; H -5.050 -2.641 -0.346; O -2.714 -1.663 -2.157; H -2.782 -1.712 -3.122; H -3.440 -2.240 -1.796"}], "run_times": ["a search by a learned potential (OrbMol-v2, with a cheap continuum), with single points by B3LYP-D4 in C-PCM water in PySCF, 4 runs (3 to 15 atoms): 18 to 170 s each on 8 vCPUs (AMD EPYC, Intel Xeon).", "relaxation of the likeliest forms by B3LYP-D4 in C-PCM water, in PySCF, 2 runs (3 to 11 atoms): 17 to 209 s each on 4 vCPUs (AMD EPYC).", "a search by a learned potential (OrbMol-v2, with a cheap continuum), with single points and forces by B3LYP-D4 in C-PCM water in PySCF, 2 runs (15 to 17 atoms): 186 to 229 s each on 8 vCPUs (AMD EPYC, Intel Xeon).", "vibrations by B3LYP-D4 in C-PCM water, in PySCF, 5 runs (2 to 11 atoms): 5 to 234 s each on 4 vCPUs (AMD EPYC, Intel Xeon).", "def2-TZVPD single points in PySCF, in four functionals in SMD water, and in ωB97M-V also in C-PCM and a vacuum, 10 runs (2 to 12 atoms): 5 to 308 s each on 4 vCPUs (AMD EPYC, Intel Xeon).", "a search for forms with more bound waters by a learned potential (OrbMol-v2, with a cheap continuum), with single points by B3LYP-D4 in C-PCM water in PySCF, 2 runs (15 to 17 atoms): 53 to 71 s each on 8 vCPUs (AMD EPYC).", "a search of outer waters by a learned potential (OrbMol-v2, with a cheap continuum), 7 runs (44 to 48 atoms): 428 to 837 s each on 32 vCPUs (AMD EPYC, Intel Xeon).", "relaxation with outer waters by B3LYP-D4 in C-PCM water, in PySCF, 11 runs (44 to 48 atoms): 418 to 1,037 s each on 16 vCPUs (AMD EPYC, Intel Xeon).", "a search of outer waters by a learned potential (OrbMol-v2, with a cheap continuum), with a closed-shell stand-in for the centre, 4 runs (44 to 47 atoms): 882 to 1,350 s each on 32 vCPUs (AMD EPYC).", "def2-TZVPD single points in PySCF, in three functionals in SMD water, 7 runs (44 to 48 atoms): 749 to 1,303 s each on 16 vCPUs (AMD EPYC, Intel Xeon).", "vibrations with outer waters by B3LYP-D4 in C-PCM water, in PySCF, 8 runs (44 to 48 atoms): 1,385 to 2,196 s each on 32 vCPUs (AMD EPYC, Intel Xeon).", "relaxation of the likeliest forms by B3LYP-D4 in C-PCM water, in PySCF, 3 runs (15 atoms): 140 to 337 s each on 8 vCPUs (AMD EPYC, Intel Xeon).", "vibrations by B3LYP-D4 in C-PCM water, in PySCF (12 atoms): 151 s on 16 vCPUs (AMD EPYC).", "relaxation by B3LYP-D4 in C-PCM water, in PySCF (2 atoms): 17 s on 4 vCPUs (AMD EPYC)."]}